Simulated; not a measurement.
{"title": "β-hydride elimination, on α-cristobalite SiO₂(101) with 4.9 single silanols per nm²: first HfCp(NMe₂)₃ binds at O–H and loses NMe₂ as HNMe₂; and in this step the grafted group's NMe₂ gives a hydrogen to the central atom and leaves", "sort": "β-hydride elimination", "process": "Steps of this sort occur in a precursor's thermal decomposition, as in chemical vapour deposition. These molecules and this surface are one of many combinations that were calculated for comparison, and need not be a working process.", "equation": "O–Hf(C₅H₅)(NMe₂)₂* → O–HfH(C₅H₅)(NMe₂)* + MeN=CH₂", "notation": "A star marks what is bound to the surface. The atoms before a grafted atom count the surface's hydrogens that its ligands have taken, and it may be bonded to more. Cp is cyclopentadienyl and NMe₂ is dimethylamido.", "surface": "α-cristobalite SiO₂(101) with 4.9 single silanols per nm², carrying the product of O–H* + HfCp(NMe₂)₃ → O–Hf(C₅H₅)(NMe₂)₂* + HNMe₂. Its Hf atom is bonded to one O of the face's own", "molecules": ["HfCp(NMe₂)₃, (cyclopentadienyl)tris(dimethylamido)hafnium"], "series": [{"series": "on α-cristobalite SiO₂(101) with 4.9 single silanols per nm²: first M(C₅H₅)(NMe₂)₃ binds at O–H and loses NMe₂ as HNMe₂; and in this step the grafted group's NMe₂ gives a hydrogen to the central atom and leaves", "what_changes": "the central atom M", "here": "Hf"}, {"series": "on α-cristobalite SiO₂(101) with 4.9 single silanols per nm²: first a precursor of Hf binds at O–H and loses NMe₂ as HNMe₂; and in this step the grafted group's NMe₂ gives a hydrogen to the central atom and leaves", "what_changes": "the rest of the precursor", "here": "HfCp(NMe₂)₃"}], "method": {"slab": "The slab was cut from the bulk crystal, with two sheets of tetrahedra. Its lowest layers are held at the bulk's places, and their cut bonds are capped with H. Its top was annealed with the learned potential PET-MAD-S 1.6, and r²SCAN+rVV10 then chose among several forms. The cell has r²SCAN+rVV10's own lattice constants. For this record DFT relaxed all but the 40 held atoms of the slab's 140 (HfSi₃₂C₉H₃₂N₂O₆₄), in a periodic cell of 12.86 by 12.86 Å at 99° (1.63 nm²) that is 25 Å high.", "dft": "Plane-wave PAW DFT in our DFT code, with a cutoff of 540 eV (around which the plane waves fade out), the Γ point alone, Gaussian smearing of 0.01 eV and a dipole correction. Each gas is one molecule in a box, at the same cutoff. Structures were converged on r²SCAN+rVV10's own forces, to 0.03 eV/Å unless a doubt says otherwise, by our optimiser, in which a learned potential only chooses the next point. Each energy is then a single point with a search for lower electronic states, magnetic ones included. The values in HSE06-D3(BJ), rev-vdW-DF2, RPBE and ωB97M-V are such single points on r²SCAN+rVV10's structures, and not those methods' own minima or saddles. RPBE has no dispersion term, so can put a state that dispersion binds, as it does a large adsorbed molecule, far too high.", "search": "Paths were searched with the potential PET-MAD (PET-MAD-S 1.6, learned from r²SCAN without spin), with D3(BJ) added. From 4 choices of reacting atoms it relaxed 224 poses with the bonds half made, tried to climb from 32 of them to saddles, and drove the bonds from 20 other starts, and found 10 paths, repeats included. The choices were of these sorts: from a CH₃ bonded to one N; from a CH₃ bonded to one Hf and one N. A second learned potential made 153 further searches for saddles. The path that is given began as the second potential's proposal. 8 of the lowest paths were then tried in DFT. The record gives one that runs downhill from the gas if there is one, and otherwise the lowest, preferring those without side reactions. Each saddle has a negative curvature in DFT, and was followed down on both sides. A lower path, or another reaction altogether, may exist.", "zero_point_terms": "They are harmonic, from the vibrations of 10 atoms at and around the reacting bonds, with all the others held. Each is for r²SCAN+rVV10's own states, and needn't suit a method whose value is between others.", "warnings": "The optimiser's points go through the program's interface for dynamics, which can warn of a trajectory's energy whenever the search jumps to an unrelated structure. A real change of electronic state at a given structure shows against its single point, and is then listed as a doubt."}, "known_errors": ["This sort of step hasn't been checked against measurements. Where 17 of our saddles' energies from the gas were set against experiments, mostly for small molecules on silicon and metals, r²SCAN+rVV10 was off by 0.38 eV on average (70% of their mean size), and too low in 16. On the same structures the error was 0.30 eV (55%) in rev-vdW-DF2, 0.28 eV (51%) in RPBE.", "In 97 random steps of this kind, searched with one potential, a second search with twice the tries found a path more than 0.1 eV lower, or one with no barrier, in 16, where barriers averaged 0.9 eV. Three slower ones hadn't ended, and neither search can find a mechanism that wasn't among its routes.", "On our structures, mostly of non-metals, VASP's single points repeated 133 of r²SCAN+rVV10's barriers to 0.008 eV on average (1% of their mean size), and 159 reaction energies to 0.012 eV (1%). A finer k-mesh moved such values by under 0.01 eV on average (under 1%), and by 0.17 eV at most.", "Energies are electronic ones, extrapolated to no smearing, with no zero-point, thermal or entropy terms and no spin–orbit coupling. They hold for this slab and coverage, and the slab's size wasn't varied for this case."], "reacting_bonds": {"site_and_mechanism": "from a CH₃ bonded to one N", "bonds_to_form": ["Hf112–H130"], "bonds_to_break": ["C125–H130"], "bonds_free_to_break_or_stay": ["Hf112–N124"]}, "outcome": "One saddle was found on the path. The path's largest rise is from the surface before the step to the products apart.", "values": [{"quantity": "barrier", "definition": "The energy of the saddle less that of the surface before the step.", "eV": {"r²SCAN+rVV10": 2.11, "HSE06-D3(BJ)": 2.17, "rev-vdW-DF2": 1.99, "RPBE": 2.03, "ωB97M-V": 2.16}, "agreement": "The slab's 4 methods with dispersion span 0.18 eV, or 9% of r²SCAN+rVV10's value.", "zero_point_term_to_add_eV": {"r²SCAN+rVV10": -0.13}}, {"quantity": "reverse barrier", "definition": "The energy of the saddle less that of the path's end.", "eV": {"r²SCAN+rVV10": 0.38, "HSE06-D3(BJ)": 0.52, "rev-vdW-DF2": 0.43, "RPBE": 0.77, "ωB97M-V": 0.52}, "agreement": "The slab's 4 methods with dispersion span 0.14 eV, or 37% of r²SCAN+rVV10's value.", "zero_point_term_to_add_eV": {"r²SCAN+rVV10": 0.0}}, {"quantity": "largest rise", "definition": "Each method's own largest rise from one state to a later one, between the reactants and the products, among the states that it calculated. In r²SCAN+rVV10 it's from the surface before the step to the products apart.", "eV": {"r²SCAN+rVV10": 2.43, "HSE06-D3(BJ)": 2.37, "rev-vdW-DF2": 2.25, "RPBE": 2.03, "ωB97M-V": 2.29}, "agreement": "The slab's 4 methods with dispersion span 0.18 eV, or 7% of r²SCAN+rVV10's value.", "zero_point_term_to_add_eV": {"r²SCAN+rVV10": -0.21}}, {"quantity": "reaction energy", "definition": "The energy of the products apart less that of the surface before the step. It's negative where the step releases energy. The surface after was relaxed from this path's end, and may not be in its lowest form.", "eV": {"r²SCAN+rVV10": 2.43, "HSE06-D3(BJ)": 2.37, "rev-vdW-DF2": 2.25, "RPBE": 1.43, "ωB97M-V": 2.29}, "agreement": "The slab's 4 methods with dispersion agree on the sign, and span 0.18 eV, or 7% of r²SCAN+rVV10's value. RPBE, without dispersion, has the same sign as r²SCAN+rVV10.", "zero_point_term_to_add_eV": {"r²SCAN+rVV10": -0.21}}, {"quantity": "reaction energy to the lowest product found", "definition": "The same equation's energy, to the lowest product of a separate search over sites and conformers, which a learned potential proposed and DFT relaxed. No path to that product was calculated. This case's series take this value. Its route or site, before it relaxed: from a CH₃ bonded to one N. In it H130 is bonded to Hf112.", "eV": {"r²SCAN+rVV10": 2.38, "HSE06-D3(BJ)": 2.33, "rev-vdW-DF2": 2.2, "RPBE": 1.4, "ωB97M-V": 2.26}, "agreement": "The slab's 4 methods with dispersion agree on the sign, and span 0.18 eV, or 8% of r²SCAN+rVV10's value. RPBE, without dispersion, has the same sign as r²SCAN+rVV10."}, {"quantity": "reaction energy before anything leaves", "definition": "The energy of the path's end less that of the surface before the step.", "eV": {"r²SCAN+rVV10": 1.73, "HSE06-D3(BJ)": 1.65, "rev-vdW-DF2": 1.57, "RPBE": 1.26, "ωB97M-V": 1.64}, "agreement": "The slab's 4 methods with dispersion agree on the sign, and span 0.16 eV, or 9% of r²SCAN+rVV10's value. RPBE, without dispersion, has the same sign as r²SCAN+rVV10.", "zero_point_term_to_add_eV": {"r²SCAN+rVV10": -0.13}}, {"quantity": "desorption energy of what leaves", "definition": "The energy of the products apart less that of the path's end. It includes the surface's relaxation afterwards, and no barrier to it was searched for.", "eV": {"r²SCAN+rVV10": 0.69, "HSE06-D3(BJ)": 0.73, "rev-vdW-DF2": 0.69, "RPBE": 0.17, "ωB97M-V": 0.65}, "agreement": "The slab's 4 methods with dispersion agree on the sign, and span 0.08 eV, or 12% of r²SCAN+rVV10's value. RPBE, without dispersion, has the same sign as r²SCAN+rVV10.", "zero_point_term_to_add_eV": {"r²SCAN+rVV10": -0.08}}], "rate_constants": {"about": "log₁₀ of rates in s⁻¹ over one saddle at one site, by harmonic transition-state theory. Each takes its method's energies, and r²SCAN+rVV10's quantum vibrations of the atoms that the zero-point terms cover, with those under 50 cm⁻¹ raised to that. The spread is that of the methods with dispersion. It isn't the whole error, since tunnelling, other paths, anharmonic motion and the other atoms' entropy are left out. None is given where a barrier is too low for the theory, or from a molecule that the method binds by under 3kT. They haven't been checked against measurements, and aren't rates of growth or etching.", "tables": [{"of": "From the surface before the step over the saddle. The products lie above this saddle, so the whole step can be far slower.", "rates": [{"celsius": 100, "log10_per_second": {"r²SCAN+rVV10": -14.2, "HSE06-D3(BJ)": -14.9, "rev-vdW-DF2": -12.5, "RPBE": -13.0, "ωB97M-V": -14.8}, "spread_in_decades": 2.4}, {"celsius": 200, "log10_per_second": {"r²SCAN+rVV10": -8.4, "HSE06-D3(BJ)": -9.0, "rev-vdW-DF2": -7.1, "RPBE": -7.5, "ωB97M-V": -8.9}, "spread_in_decades": 1.9}, {"celsius": 300, "log10_per_second": {"r²SCAN+rVV10": -4.7, "HSE06-D3(BJ)": -5.2, "rev-vdW-DF2": -3.6, "RPBE": -3.9, "ωB97M-V": -5.1}, "spread_in_decades": 1.6}, {"celsius": 400, "log10_per_second": {"r²SCAN+rVV10": -2.1, "HSE06-D3(BJ)": -2.5, "rev-vdW-DF2": -1.2, "RPBE": -1.4, "ωB97M-V": -2.4}, "spread_in_decades": 1.3}]}, {"of": "Backwards from the path's end over the saddle. The molecule can desorb instead, so this doesn't rank gases by how readily they react.", "rates": [{"celsius": 100, "log10_per_second": {"r²SCAN+rVV10": 7.0, "HSE06-D3(BJ)": 5.0, "rev-vdW-DF2": 6.3, "RPBE": null, "ωB97M-V": 5.0}, "spread_in_decades": 2.0}, {"celsius": 200, "log10_per_second": {"r²SCAN+rVV10": 8.0, "HSE06-D3(BJ)": 6.5, "rev-vdW-DF2": 7.5, "RPBE": null, "ωB97M-V": 6.5}, "spread_in_decades": 1.5}, {"celsius": 300, "log10_per_second": {"r²SCAN+rVV10": 8.7, "HSE06-D3(BJ)": 7.5, "rev-vdW-DF2": 8.3, "RPBE": null, "ωB97M-V": 7.5}, "spread_in_decades": 1.2}, {"celsius": 400, "log10_per_second": {"r²SCAN+rVV10": 9.2, "HSE06-D3(BJ)": 8.1, "rev-vdW-DF2": 8.9, "RPBE": null, "ωB97M-V": 8.2}, "spread_in_decades": 1.1}]}]}, "states": {"about": "All of these are r²SCAN+rVV10's, unless a key names another method. An atom's number is its place in the cell, and a bonded neighbour is any atom within about 1.3 times the sum of the covalent radii, which at a saddle can be a mere contact. Energies count from the surface before the step, with any arriving gas far away. An imaginary wavenumber is from DFT's curvature along a direction that the optimiser's model gave, so its size is a lower limit. Stiff vibrations are the harmonic ones above 1300 cm⁻¹, of the atoms around the reacting bonds alone. A slab's gap and edges are those of the whole thin slab at its k-points, surface states and underside included, so they aren't the material's own. Where a molecule has no bound empty level, its LUMO is a state of its box. The dipole is the whole cell's, and is positive where its positive end is on top.", "in_order": [{"state": "the surface before the step", "is": "a minimum", "energy_eV": 0.0, "lengths_Å": {"Hf112–H130": 3.05, "C125–H130": 1.09, "Hf112–N124": 2.1}, "bonded_neighbours_Å": {"Hf112": "O98 1.98, N133 2.01, N124 2.10, C114 2.48, C113 2.48, C117 2.50, C115 2.51, C116 2.52, C134 2.80", "N124": "C123 1.46, C125 1.46, Hf112 2.10", "C125": "H130 1.09, H129 1.10, H131 1.10, N124 1.46", "H130": "C125 1.09"}, "bader_charges_e": {"Hf112": 2.42, "N124": -1.26, "C125": 0.35, "H130": 0.02}, "gap_eV": {"r²SCAN+rVV10": 4.27, "HSE06-D3(BJ)": 5.05}, "band_edges_from_the_vacuum_eV": {"r²SCAN+rVV10": {"highest_filled": -5.33, "lowest_empty": -1.06}, "HSE06-D3(BJ)": {"highest_filled": -5.92, "lowest_empty": -0.87}}, "dipole_e_Å": 0.47}, {"state": "the path's start", "is": "a minimum", "energy_eV": 0.0, "lengths_Å": {"Hf112–H130": 3.53, "C125–H130": 1.1, "Hf112–N124": 2.1}}, {"state": "the saddle", "is": "a saddle", "energy_eV": 2.11, "lengths_Å": {"Hf112–H130": 1.87, "C125–H130": 1.91, "Hf112–N124": 2.92}, "angles_deg": {"C125–H130–Hf112": 98, "N124–Hf112–H130": 62}, "imaginary_wavenumber_per_cm": 75, "bonded_neighbours_Å": {"Hf112": "H130 1.87, O98 2.00, N133 2.02, C117 2.44, C113 2.48, C116 2.48, C115 2.51, C114 2.51, C125 2.84", "N124": "C125 1.29, C123 1.45", "C125": "H131 1.09, H129 1.09, N124 1.29, Hf112 2.84", "H130": "Hf112 1.87"}, "bader_charges_e": {"Hf112": 2.33, "N124": -1.29, "C125": 0.68, "H130": -0.45}, "gap_eV": {"r²SCAN+rVV10": 3.47, "HSE06-D3(BJ)": 4.4}, "dipole_e_Å": 0.51}, {"state": "the path's end", "is": "a minimum", "energy_eV": 1.73, "lengths_Å": {"Hf112–H130": 1.86, "C125–H130": 3.45, "Hf112–N124": 4.3}, "bonded_neighbours_Å": {"Hf112": "H130 1.86, O98 1.95, N133 2.02, C117 2.46, C113 2.48, C116 2.49, C114 2.50, C115 2.52", "N124": "C125 1.26, C123 1.45", "C125": "H131 1.09, H129 1.09, N124 1.26", "H130": "Hf112 1.86"}, "bader_charges_e": {"Hf112": 2.33, "N124": -1.26, "C125": 0.78, "H130": -0.55}, "gap_eV": {"r²SCAN+rVV10": 3.89, "HSE06-D3(BJ)": 4.97}, "dipole_e_Å": 0.66}, {"state": "the surface after the step", "is": "a minimum", "lengths_Å": {"Hf112–H130": 1.89}, "stiff_vibrations_per_cm": [1553], "bonded_neighbours_Å": {"Hf112": "H130 1.89, O98 1.95, N133 2.01, C117 2.45, C113 2.47, C116 2.49, C114 2.49, C115 2.52", "H130": "Hf112 1.89"}, "bader_charges_e": {"Hf112": 2.33, "H130": -0.58}, "gap_eV": {"r²SCAN+rVV10": 4.2, "HSE06-D3(BJ)": 5.12}, "band_edges_from_the_vacuum_eV": {"r²SCAN+rVV10": {"highest_filled": -5.65, "lowest_empty": -1.45}, "HSE06-D3(BJ)": {"highest_filled": -6.22, "lowest_empty": -1.09}}, "dipole_e_Å": 0.41}, {"state": "the leaving gas", "is": "a molecule of C₂H₅N", "bonded_neighbours_Å": {"N124": "C125 1.26, C123 1.44", "C125": "H129 1.09, H131 1.10, N124 1.26"}, "bader_charges_e": {"N124": -1.21, "C125": 0.78}, "homo_lumo_gap_eV": {"r²SCAN+rVV10": 4.95, "HSE06-D3(BJ)": 6.16}}]}, "structures": {"about": "Positions in Å of the reacting groups and the atoms that hold them, with the vacuum along +z. The slab is periodic in its plane, so two bonded atoms may be printed a cell apart. The minima and saddles are r²SCAN+rVV10's.", "the path's start": "Hf112 1.26 11.33 15.89; C123 1.07 14.15 17.23; N124 1.73 13.36 16.19; C125 3.13 13.76 16.07; H126 1.10 15.22 16.98; H127 0.02 13.86 17.32; H128 1.55 14.02 18.21; H129 3.21 14.81 15.75; H130 3.67 13.65 17.02; H131 3.64 13.14 15.33", "the saddle": "Hf112 0.99 10.73 15.96; C123 1.36 14.24 17.27; N124 1.84 13.52 16.10; C125 2.91 12.82 16.25; H126 2.17 14.49 17.96; H127 0.86 15.15 16.95; H128 0.63 13.61 17.79; H129 3.53 12.90 17.14; H130 2.46 11.14 17.05; H131 3.36 12.33 15.39", "the path's end": "Hf112 1.53 10.68 15.83; C123 2.87 14.49 17.32; N124 3.05 14.71 15.90; C125 4.22 14.80 15.42; H126 3.82 14.43 17.86; H127 2.27 15.31 17.73; H128 2.31 13.57 17.46; H129 5.11 14.73 16.04; H130 3.13 11.59 16.04; H131 4.34 14.97 14.36"}, "run_times": ["search for the lowest product with the learned potential PET-MAD and D3(BJ), 2 runs (140 to 150 atoms): 507 to 647 s each on 16 vCPUs (AMD EPYC, Intel Xeon).", "first guesses at the step's saddles with the learned potential PET-MAD and D3(BJ), 2 runs (140 to 150 atoms): 412 to 430 s each on 16 vCPUs (AMD EPYC, Intel Xeon).", "relaxations with a learned potential, and not DFT, 2 runs (132 to 140 atoms): 8 to 47 s each on one shared H100.", "checks of the proposed structures with the learned potential PET-MAD and D3(BJ), 3 runs (140 to 150 atoms): 74 to 261 s each on 8 vCPUs (AMD EPYC, Intel Xeon).", "r²SCAN+rVV10 relaxation in our DFT code, with the learned potential PET-MAD choosing the steps, 12 runs (112 to 140 atoms): 32 to 205 s each on 16 vCPUs (AMD EPYC, Intel Xeon).", "r²SCAN+rVV10 single point in our DFT code, with a search for lower electronic states, 15 runs (112 to 140 atoms): 43 to 188 s each on 16 vCPUs (AMD EPYC, Intel Xeon).", "r²SCAN+rVV10 relaxation of a molecule in our DFT code, with the learned potential PET-MAD choosing the steps (38 atoms): 103 s on 16 vCPUs (AMD EPYC).", "r²SCAN+rVV10 single point of a molecule in our DFT code, with a search for lower electronic states (38 atoms): 48 s on 16 vCPUs (AMD EPYC).", "search for the step's paths with the learned potential PET-MAD and D3(BJ) (140 atoms): 2,027 s on 16 vCPUs (Intel Xeon).", "searches for saddles and their ends with a learned potential, and not DFT, 3 runs (140 atoms): 26 to 104 s each on one shared H100.", "turning groups about their bonds, with no energies: 4 s on 4 vCPUs (AMD EPYC).", "r²SCAN+rVV10 search for saddles and their ends in our DFT code, with the learned potential PET-MAD choosing the steps (140 atoms): 4,725 s on 16 vCPUs (AMD EPYC).", "r²SCAN+rVV10 relaxation of a molecule in our DFT code, with the learned potential PET-MAD choosing the steps (8 atoms): 30 s on 8 vCPUs (Intel Xeon).", "r²SCAN+rVV10 single point of a molecule in our DFT code, with a search for lower electronic states (8 atoms): 52 s on 8 vCPUs (AMD EPYC).", "rev-vdW-DF2 single point in our DFT code, with a search for lower electronic states, 2 runs (132 to 140 atoms): 56 to 83 s each on 16 vCPUs (AMD EPYC).", "RPBE single point in our DFT code, with a search for lower electronic states, 2 runs (132 to 140 atoms): 42 to 94 s each on 16 vCPUs (AMD EPYC, Intel Xeon).", "HSE06-D3(BJ) single point in our DFT code, with a search for lower electronic states, 2 runs (132 to 140 atoms): 20 to 22 s each on one H200.", "ωB97M-V single point in our DFT code, with a search for lower electronic states, 2 runs (132 to 140 atoms): 25 to 27 s each on one H200.", "rev-vdW-DF2 single point of a molecule in our DFT code, with a search for lower electronic states (8 atoms): 15 s on 8 vCPUs (AMD EPYC).", "RPBE single point of a molecule in our DFT code, with a search for lower electronic states (8 atoms): 10 s on 8 vCPUs (AMD EPYC).", "HSE06-D3(BJ) single point of a molecule in our DFT code, with a search for lower electronic states (8 atoms): 17 s on 8 vCPUs (AMD EPYC).", "ωB97M-V single point of a molecule in our DFT code, with a search for lower electronic states (8 atoms): 52 s on 8 vCPUs (AMD EPYC).", "rev-vdW-DF2 single points on 3 structures in our DFT code, with a search for lower electronic states (140 atoms): 154 s on 16 vCPUs (AMD EPYC).", "RPBE single points on 3 structures in our DFT code, with a search for lower electronic states (140 atoms): 115 s on 16 vCPUs (AMD EPYC).", "HSE06-D3(BJ) single points on 3 structures in our DFT code, with a search for lower electronic states (140 atoms): 42 s on one H200.", "ωB97M-V single points on 3 structures in our DFT code, with a search for lower electronic states (140 atoms): 80 s on one H200.", "r²SCAN+rVV10 force constants by finite differences in our DFT code, 4 runs (132 to 140 atoms): 144 to 866 s each on 16 vCPUs (AMD EPYC, Intel Xeon).", "r²SCAN+rVV10 force constants by finite differences in our DFT code (8 atoms): 145 s on 8 vCPUs (AMD EPYC)."]}